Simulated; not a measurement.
{"formula": "ThMn4Al8", "space_group": "I4/mmm", "property": "Bader charges", "method": {"name": "r²SCAN, with Bader's analysis of the density", "program": "our DFT code", "known_error": "In our tests on over 100 crystals, our DFT code's and VASP's mean charges of an element differed by 0.01 e in the median, and by about 0.3 e at most, in perchlorates, where our DFT code's match a calculation with all the electrons."}, "notes": ["Sites are numbered by element in the order of the structure's list, and are given only where an element's atoms differ by 0.05 e or more.", "A Bader charge is not an oxidation state: in a salt it's usually smaller, and in an alloy it also counts how the atoms share the space.", "Our own script averages the atoms' charges, and gives any maximum of the density on a bond between two like atoms of a non-metal or metalloid to those atoms.", "Electrons between the atoms, as in an electride, count as an atom's unless the density has a maximum there.", "The values leave out spin–orbit coupling.", "The remaining notes are on the crystal's structure and ground state.", "A non-collinear magnetic order, of which none was calculated, may be lower.", "r²SCAN can give a metal moments that are too large, or that the real one lacks, and can choose the wrong order."], "structure": {"cell": {"a": 9, "c": 5.128}, "sites": [["Th", "2a", 0, 0, 0], ["Mn", "8f", 0.25, 0.25, 0.25], ["Al", "8i", 0.3463, 0, 0], ["Al", "8j", 0.2747, 0.5, 0]], "relaxed_in": "r²SCAN", "starting_structure": "a calculated one from the Materials Project"}, "values": {"mean_charges_e": {"Th": 1.41, "Mn": -0.92, "Al": 0.28}, "charges_of_unlike_sites_e": {"Al1": 0.24, "Al2": 0.33}, "mean_basin_volumes_Å3": {"Th": 22.9, "Mn": 17.4, "Al": 14.4}}, "ground_state": {"method": "r²SCAN", "program": "our DFT code", "energy_above_hull_meV_per_atom": 0, "magnetic_order": "antiferromagnetic"}, "run_times": {"this_property": ["Our DFT code, r²SCAN single point with Bader charges (26 atoms, 324 k-points, spin-polarised): 86 s on 16 vCPUs (AMD EPYC)."]}}